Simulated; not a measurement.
{"fragment": "H2O", "formula": "H2O", "covered_by": "CH2CHCH2*, 2 in the cell, or 1.8 a nm²", "face": "Ir(211)", "about": "Part of a network of reactions for the thermal atomic layer deposition of Ir on itself. The slab was cut from the crystal at rev-vdW-DF2's lattice (a = 3.859 Å), and is 8.5 Å thick, with its lowest 50% of atoms held. It has (111) terraces three atoms wide, between (100) steps. In rev-vdW-DF2's tests of this slab with Cl, CO and an adatom, a finer k-mesh than the energies' moved an energy of adsorption by up to 0.008 eV (0.4%), a wider cell (where the site was the same) by 0.009 eV (0.5%), and more held layers by 0.02 eV (1.2%), where the percentages are of those energies' mean size.", "method": "Plane-wave PAW DFT in our DFT code. rev-vdW-DF2 made the structures and vibrations, from starts that learned potentials proposed, and r²SCAN+rVV10, optB88-vdW and RPBE are single points on those structures. optB88-vdW is close kin to rev-vdW-DF2, so their agreement shows little. RPBE has no dispersion, so it binds large fragments too weakly, to the slab and to each other. A star marks what is adsorbed. Energies are electronic, with no zero-point energy unless they say so. PET-MAD ran with D3 dispersion. The slab is Ir72, with its lowest 36 atoms held, in a cell of 1.09 nm² by 25 Å, with a dipole correction. Its k-mesh is 2×2 shifted for structures and 3×3 shifted for energies, which are extrapolated from a Gaussian smearing of 0.2 eV. Each energy had a search for lower electronic states. rev-vdW-DF2's also tested for a magnet, and the other methods have spin only where it found one. In a bond or a structure the slab's atoms are marked (s) and the layer's (l), and z is from the slab's highest atom under the layer alone. Atoms count as bonded within 1.22 times the sum of their covalent radii plus 0.1 Å, and hollows of different stacking aren't told apart. Wavenumbers are with the slab held still, so by the reduced mass the stretch of a bond to one of its atoms is too low, by up to about half where that atom is much the lighter. The layer is held still too, so the stretch of a heavy atom's bond to one of its light atoms can be several times too low. The layer's copies are spectators, and whatever the equation names is added to them. Every structure has that same count, which stay whole on the slab but are arranged anew, and its energy is taken against the layer alone, as its own search arranged it, which needn't be the lowest way. What is added can squeeze the spectators into the rest of a small cell, which can cost more than on a wide face at this coverage. Only a metal atom that is added, bare or in a complex, may bond to spectators, and not if one of its ligands is their like. Any other bond to one counts as another species, and so as another step. Whether such a layer would form, or last at a process's temperature, isn't tested here.", "the_layer_alone_in_rev-vdW-DF2": {"copies_by_their_bonds": {"C to 1 Ir (×2); C to 2 Ir": 2}}, "known_errors": ["Against 9 binding energies of H, O and small molecules on Ru, Rh and Ir, derived from measurements, the mean absolute error was 0.33 eV (29% of the mean size) in rev-vdW-DF2, 0.49 (43%) in r²SCAN+rVV10, 0.33 (29%) in optB88-vdW and 0.29 (25%) in RPBE. In rev-vdW-DF2, all of them were too strong. RPBE's error is mostly that of NH₃ and two alkanes, which it binds too weakly or not at all. In rev-vdW-DF2, 7 differences between them of over 0.2 eV (0.61 on average) were 25% off, and 100% had the right sign. So rev-vdW-DF2 missed our pass mark (0.2 eV and 25%, with differences under 50% off and 85% right in sign). Trends between faces are barely tested. No measured case had a halogen, a precursor or a large ligand, or was on Mo or a compound.", "That check is of clean faces. Among spectators only two values were checked, water's binding among O on Ru and CO's barrier to burning among O on Rh (with 0.44 of a layer, against the measured 0.5), and the mean absolute error was 0.18 eV (20% of the mean size) in rev-vdW-DF2, 0.33 (37%) in r²SCAN+rVV10, 0.18 (21%) in optB88-vdW and 0.27 (30%) in RPBE. These are too few for a pass.", "A lower arrangement may exist. A fragment that is no step's reactant has seldom had such a start.", "Of 161 random states and tops on covered faces, a search twice as long from another seed found one lower by over 0.1 eV for 29 (18%), by 1.12 eV at most, and only a higher one for 25. It found one for 1 of the 2 that had none.", "In 14 random cases with no spin in the narrower cells, VASP's r²SCAN+rVV10 gave the saddles' heights over their two ends within 0.008 eV of this program's on average (1.0% of their mean size), and 0.04 eV at worst."], "search": "The learned potential PET-MAD relaxed 68 starts, and then 32 changes to the lowest. Another learned potential relaxed the lowest again. DFT relaxed 5 of the proposed structures.", "reaction": "H2O(g) → H2O*", "its_energy_eV": {"covered": {"rev-vdW-DF2": -0.57, "r²SCAN+rVV10": -0.74, "optB88-vdW": -0.57, "RPBE": -0.05, "range": "0.69 eV, 143% of their mean size (0.17 eV without RPBE)", "signs": "agree"}, "clean": {"rev-vdW-DF2": -0.72, "r²SCAN+rVV10": -0.9, "optB88-vdW": -0.71, "RPBE": -0.29}}, "rise_from_the_clean_face_eV": {"rev-vdW-DF2": 0.15, "r²SCAN+rVV10": 0.16, "optB88-vdW": 0.14, "RPBE": 0.24, "range": "0.10 eV, 58% of their mean size (0.02 eV without RPBE)", "signs": "agree"}, "in_rev-vdW-DF2": {"bonded": "O to 1 Ir", "bonded_on_the_clean_face": "O to 1 Ir", "bonds_to_the_slab_Å": {"O1–Ir(s)": [2.3]}, "own_bonds_Å": {"O1–H2": 0.99, "O1–H3": 0.98}, "bader_charge_e": 0.07, "bader_charges_e": {"O1": -1.08, "H2": 0.57, "H3": 0.57}, "work_function_eV": {"the_layer_alone": 4.35, "with_it": 4.31}, "wavenumbers_cm-1": "115 121 149 224 609 656 1545 3461 3517", "to_the_nearest_spectators_Å": ["H3–C(l) 2.65", "H2–C(l) 2.71"], "structure_Å": "O1 0.00 0.00 1.65; H2 0.93 -0.03 1.32; H3 -0.29 0.90 1.37; Ir(s) -1.01 -1.23 -0.01; C(l) -2.86 1.23 1.93; C(l) 1.76 -2.54 1.93"}, "run_times": ["a search for a fragment's layers with the learned potential PET-MAD (136 atoms): 4,141 s on 16 vCPUs (AMD EPYC).", "anneals by molecular dynamics, and relaxations with a learned potential, and not DFT (88 atoms): 62 s on one shared H100.", "relaxations with a learned potential, and not DFT, 2 runs (88 to 91 atoms): 1 to 2 s each on one shared H100.", "rev-vdW-DF2 relaxation of a slab in our DFT code, 9 runs (88 to 91 atoms): 110 to 417 s each on 16 vCPUs (AMD EPYC, Intel Xeon).", "rev-vdW-DF2 single point on a slab in our DFT code, with a search for lower electronic states, 4 runs (88 to 91 atoms): 65 to 674 s each on 16 vCPUs (AMD EPYC, Intel Xeon).", "a search for a fragment's poses with the learned potential PET-MAD (75 atoms): 208 s on 16 vCPUs (AMD EPYC).", "a search for a fragment's poses among spectators with the learned potential PET-MAD (91 atoms): 421 s on 16 vCPUs (AMD EPYC).", "r²SCAN+rVV10 single point on a slab in our DFT code, with a search for lower electronic states, 2 runs (88 to 91 atoms): 240 to 243 s each on 16 vCPUs (AMD EPYC).", "optB88-vdW single point on a slab in our DFT code, with a search for lower electronic states, 2 runs (88 to 91 atoms): 61 to 123 s each on 16 vCPUs (AMD EPYC, Intel Xeon).", "RPBE single point on a slab in our DFT code, with a search for lower electronic states, 2 runs (88 to 91 atoms): 40 to 150 s each on 16 vCPUs (AMD EPYC, Intel Xeon).", "rev-vdW-DF2 force constants of an adsorbate by finite differences in our DFT code (91 atoms): 286 s on 16 vCPUs (AMD EPYC)."]}